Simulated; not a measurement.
{"formula": "SrAuBi", "space_group": "P6_3/mmc", "property": "band gap", "method": {"name": "HSE06, without phonons or spin–orbit coupling, but for the values that name the coupling", "program": "dft", "known_error": "In our tests HSE06 closed several narrow gaps, of up to 0.3 eV, and an optical one of 0.75 eV. A zero can also be false where the real crystal has a lower symmetry."}, "caution": "The crystal's structure or ground state is in some doubt; see the notes after the results.", "values": {"band_gap_eV": 0.0, "band_gap_with_spin_orbit_eV": 0.0}, "structure": {"cell": {"a": 4.829, "c": 8.701}, "sites": [["Sr", "2a", 0, 0, 0], ["Au", "2c", "1/3", "2/3", 0.25], ["Bi", "2d", "1/3", "2/3", 0.75]], "relaxed_in": "r²SCAN+rVV10", "starting_structure": "a calculated one from the Open Quantum Materials Database"}, "ground_state": {"method": "r²SCAN+rVV10", "program": "dft", "energy_above_hull_meV_per_atom": 0, "band_gap_eV": 0.0, "band_gap_with_spin_orbit_eV": 0.0, "magnetic_order": "none"}, "notes_on_the_results": {"notes": ["The valence and conduction bands overlap, by at least 0.31 eV.", "When HSE06 is made self-consistent with spin–orbit coupling, any gap is still under 0.05 eV.", "The remaining notes are on the crystal's structure and ground state.", "The crystal's relaxation began in space group Pnma with 12 atoms in the primitive cell, and ended within 0.03 Å of the higher symmetry of space group P6_3/mmc.", "Learned potentials relaxed some other structures of this formula and put them higher, and DFT didn't calculate them, so one may still be lower."]}, "run_times": {"this_property": ["HSE06 single point with band energies (6 atoms, 108 k-points, bands at 3 k-points): 46 s on 16 vCPUs (Intel Xeon).", "HSE06+SOC single point with band energies (6 atoms, 108 k-points, bands at 4 k-points): 5.8 min on 16 vCPUs (Intel Xeon).", "Together these used 1.8 vCPU-hours."]}}